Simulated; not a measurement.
{"formula": "Pd8SbAs2", "space_group": "C2/m", "property": "Mössbauer parameters", "of": {"nucleus": "121Sb"}, "method": {"name": "r²SCAN", "program": "dft", "known_error": "In our tests its isomer shifts missed 16 measured ones by 0.5 mm/s on average, and its quadrupole couplings missed 83 measured ones of various elements, three of them Sb's, by 10% in the median."}, "notes": ["The parameters are for atoms at rest. Velocities are for the γ ray of 37.13 keV. The coupling is eQVzz, for the ground level's tabulated quadrupole moment Q of −543 mb (Stone, IAEA, INDC(NDS)-0833, 2021).", "The isomer shift is against InSb, from the density at the nucleus by a straight line that is fitted to the measured shifts of 16 sites. In our tests that line put InSb itself at +0.47 mm/s, and not at zero. How well it ranks similar crystals hasn't been tested.", "Spin–orbit coupling is left out, which can move the gradients at and beside Sb. In our tests it moved some heavy elements' by next to nothing, and Bi's in Bi₂Se₃ by over half."], "values": {"sites": {"Sb": {"isomer_shift_mm_per_s": 1.44, "quadrupole_coupling_mm_per_s": -5.79, "Vzz_1e21_V_per_m2": 13.2, "asymmetry": 0.12, "Vzz_axis": "at 90° to its shortest bond (to Pd)"}}}, "structure": {"cell": {"a": 7.482, "b": 11.085, "c": 4.475, "beta": 106.46}, "sites": [["Pd", "4g", 0, 0.239, 0], ["Pd", "4i", 0.3738, 0, 0.1677], ["Pd", "8j", 0.1959, 0.128, 0.5954], ["Sb", "2a", 0, 0, 0], ["As", "4h", 0, 0.3236, 0.5]], "relaxed_in": "r²SCAN", "starting_structure": "a calculated one from the Alexandria database"}, "ground_state": {"method": "r²SCAN", "program": "dft", "energy_above_hull_meV_per_atom": 27, "magnetic_order": "none"}, "notes_on_the_results": {"notes": ["By Löwdin's projections, Sb's valence shell holds 1.57 s and 3.35 p electrons, of which the p orbital along the axis of Vzz holds 1.08 electrons, and the two across it 1.14 each on average. These counts move charge from anions to cations, so they compare only between sites with like neighbours, and to about 0.03 electron. In our tests an imbalance of under 0.2 electron followed the gradient poorly. In a few test crystals an s electron was worth about −19 mm/s of shift, and a p electron +1.", "The remaining notes are on the crystal's structure and ground state.", "Another structure of this formula, one from Alexandria in space group C2/m too but with its atoms arranged differently, lies 16 meV per atom below the crystal."]}, "run_times": {"this_property": ["r²SCAN single point with electric field gradients, 2 runs (11 atoms): 19 s (540 k-points) and 21 s (1,008 k-points) on 16 vCPUs.", "r²SCAN single point (11 atoms, 540 k-points): 38 s on 16 vCPUs (Intel Xeon).", "Together these used 21 vCPU-minutes."]}}